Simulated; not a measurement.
{"formula": "Ba4RhSbO8", "space_group": "Cmmm", "property": "point defect", "of": {"defect": "N on O's site", "site": ["O", "8o", 0.2535, 0, 0.2576]}, "method": {"name": "r²SCAN supercell at one k-point, searched from several starting structures in PBEsol, corrected for its size, and set against HSE06's band edges", "program": "VASP 6.6.1, with our DFT code for the band edges and the permittivity, and pydefect 0.10.1 for the correction", "known_error": "Twenty-four acceptors' levels were 0.26 eV from measured ones on average, and mostly too deep; formation energies were 0.5 eV off for Schottky and Frenkel pairs, nearly all in halides, and a like calculation of neutral oxygen vacancies was 0.8 eV off."}, "notes": ["N₂ and O₂ are taken as no richer than at 1000 K and 1 bar, and all else is at 0 K."], "caution": "The crystal's structure or ground state is in some doubt; see the notes after the results.", "values": {"host_band_gap_eV": 1.84, "stable_charges": [1, 0, -1], "transition_levels": [{"charges": "+1/0", "above_valence_band_eV": 0.97, "below_conduction_band_eV": 0.87}, {"charges": "0/-1", "above_valence_band_eV": 1.6, "below_conduction_band_eV": 0.24}], "formation_energy_with_fermi_level_at_valence_band_top_eV": {"+1": 1.95, "0": 2.93, "-1": 4.53}, "formation_energy_with_fermi_level_in_mid_gap_eV": 2.87, "growth_for_these_energies": {"favours_the_defect": "most", "chemical_potentials_from_elements_at_0_K_eV": {"N": -1.03, "O": -2.2}, "in_equilibrium_with": ["N₂ gas at 1000 K and 1 bar", "elemental Rh", "solid Ba₅Sb₂O₁₀ (structure by analogy)", "solid BaO from the Materials Project"]}, "unpaired_electrons": {"+1": 2, "0": 1, "-1": 0}, "capture_of_a_carrier": {"charge_before": -1, "captures": "hole", "zero_phonon_line_eV": 1.6, "relaxation_energy_eV": 0.57, "mean_phonon_energy_meV": 56, "huang_rhys_factor": 10.3, "classical_barrier_to_nonradiative_capture_eV": 0.46, "emission_peak_if_radiative_eV": 1.03, "emission_width_at_300_K_eV": 0.47}}, "structure": {"cell": {"a": 5.76, "b": 13.321, "c": 5.76}, "sites": [["Ba", "4i", 0, 0.3535, 0], ["Ba", "4j", 0, 0.144, 0.5], ["Rh", "2a", 0, 0, 0], ["Sb", "2c", 0.5, 0, 0.5], ["O", "4i", 0, 0.158, 0], ["O", "4j", 0, 0.3509, 0.5], ["O", "8o", 0.2535, 0, 0.2576]], "relaxed_in": "r²SCAN", "starting_structure": "a guess, made by putting other elements into another crystal's structure, and relaxing or resizing it with learned potentials"}, "ground_state": {"method": "r²SCAN", "program": "our DFT code", "energy_above_hull_meV_per_atom": 0, "magnetic_order": "none"}, "notes_on_the_results": {"notes": ["Charges from +1 to −1 were calculated, in a supercell of 84 atoms whose images lie 11.5 Å apart. There, at one mean-value k-point, away from Γ, VASP relaxed 13 defect structures with PBEsol, and then, with r²SCAN, the best at each charge that the defect held. A relaxation stops, often at its first step in the second functional, once it is predicted to gain under 4 meV more in the first or 8 meV in the second, and that gain is counted. One that runs out of steps may have up to 50 meV left. The size correction (after Kumagai and Oba) uses a static permittivity of 12.8 to 15.8 by axis. Of three sites it is on the one that is lowest at a charge of −1, by 0.28 and 0.42 eV in PBEsol. Its other charges were started only there, and on another site its levels may differ.", "Aligned by the mean electrostatic potential, HSE06's valence-band top lies 0.99 eV below r²SCAN's, and its conduction-band bottom 0.44 eV above r²SCAN's, whose gap is 0.42 eV with the supercell's settings. These values leave out spin–orbit coupling, which narrows the ground state's gap by 0.02 eV. Unless it is said below, a deep level stays put while those edges move, so its depth changes by that edge's shift.", "At a charge of −1, it has 1 Sb at 1.97 Å, 1 Rh at 2.03 Å and 4 Ba at 2.66 to 2.95 Å, where O had 1 Sb at 1.99 Å, 1 Rh at 2.08 Å and 4 Ba at 2.79 to 2.83 Å. At a charge of 0, with one unpaired electron and 82% of the atoms' spin on one Rh and one N, it has 1 Rh at 1.91 Å, 1 Sb at 2.06 Å and 4 Ba at 2.72 to 2.97 Å, where O had 1 Sb at 1.99 Å, 1 Rh at 2.08 Å and 4 Ba at 2.79 to 2.83 Å. At a charge of +1, with two unpaired electrons and 81% of the atoms' spin on one Rh and one N, it has 1 Rh at 1.83 Å, 1 Sb at 2.15 Å and 4 Ba at 2.88 Å, where O had 1 Sb at 1.99 Å, 1 Rh at 2.08 Å and 4 Ba at 2.79 to 2.83 Å.", "At a charge of −1 the defect can capture a hole from the valence-band top, which frees 1.60 eV. The atoms then move, by 1.8 amu^½ Å in mass-weighted distance, and give 0.57 eV to phonons, so the emission peaks at 1.03 eV. Of that relaxation, 0.23 eV is the correction for the cell's size, mostly for the ions' polarisation beyond it. The motion and its forces are only those within the cell. By the forces that set off that motion, the phonons' mean energy is 56 meV, and so the Huang–Rhys factor is 10. That makes the band 0.42 eV wide at half its height in the cold, and 0.47 eV at 300 K. The two states' parabolas cross 0.46 eV up, which is the classical barrier to capture without light. Any error in HSE06's gap passes into these energies. Stiff modes rule the phonons' mean energy, so the Huang–Rhys factor is a lower bound. In our tests in GaN, this method's emission peaks were 0.15 to 0.9 eV too low.", "The level (+1/0) lies inside r²SCAN's own valence band, and would leave the gap if it moved with that edge to HSE06's. The level (0/−1) lies inside r²SCAN's own conduction band, and would leave the gap if it moved with that edge to HSE06's. Each charge's spin was chosen at a k-point that splits degenerate levels, and in PBEsol unless another came close there, so a higher one may be the true one. Only the nearest neighbours are listed, so longer bonds may be left out.", "The remaining notes are on the crystal's structure and ground state.", "In our tests on compounds of Rh, Ir, Pd, Pt or Au with oxygen or a halogen, so narrow a gap in r²SCAN was typically 45 to 65% narrower than HSE06's, which may itself be too wide."]}, "run_times": {"this_property": ["Our DFT code, r²SCAN single point (14 atoms, 48 k-points): 5 s on 4 vCPUs (AMD EPYC).", "Our DFT code, HSE06 single point with band energies (14 atoms, 90 k-points, bands at 4 k-points): 2.3 min on 16 vCPUs (Intel Xeon).", "Our DFT code, r²SCAN single point with band energies (14 atoms, 90 k-points, bands at 4 k-points): 10 s on 4 vCPUs (AMD EPYC).", "Our DFT code, r²SCAN DFPT Γ-point phonons, permittivity and Born charges with their ground state (14 atoms, 200 k-points, further k-points of its own for the field's response): 98 s on 16 vCPUs (AMD EPYC).", "pydefect, finite-size charge corrections, 12 runs: 2 to 4 s each on 4 vCPUs, summing to 28 s.", "Its runs, timed or not, include those on the perfect crystal, and any on an element, but not those behind its hull of competing phases."]}}